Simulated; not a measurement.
{"formula": "C20H40Ag2N2O6S8", "space_group": "P-1", "property": "Bader charges", "method": {"name": "r²SCAN+rVV10, with Bader's analysis of the density", "program": "our DFT code", "known_error": "In our tests on over 100 crystals, our DFT code's and VASP's mean charges of an element differed by 0.01 e in the median, and by about 0.3 e at most, in perchlorates, where our DFT code's match a calculation with all the electrons."}, "notes": ["Sites are numbered by element in the order of the structure's list, and are given only where an element's atoms differ by 0.05 e or more.", "A Bader charge is not an oxidation state: in a salt it's usually smaller, and in an alloy it also counts how the atoms share the space.", "Our own script averages the atoms' charges, and gives any maximum of the density on a bond between two like atoms of a non-metal or metalloid to those atoms.", "The remaining notes are on the crystal's structure and ground state.", "r²SCAN+rVV10 puts Cu's and Ag's filled d levels too high, so such a compound's gap is typically 0.6 to 1.1 eV too narrow, and can close."], "values": {"mean_charges_e": {"Ag": 0.44, "C": -0.07, "O": -0.59, "N": 0.86, "H": 0.06, "S": -0.03}, "charges_of_unlike_sites_e": {"C1": -0.12, "C2": 0.04, "C3": -0.12, "C4": -0.08, "C5": -0.07, "C6": -0.09, "C7": -0.09, "C8": 0.04, "C9": -0.1, "C10": -0.09, "H1": 0.08, "H2": 0.01, "H3": 0.1, "H4": 0.08, "H5": 0.05, "H6": 0.03, "H7": 0.05, "H8": 0.05, "H9": 0.09, "H10": 0.03, "H11": 0.08, "H12": 0.1, "H13": 0.03, "H14": 0.07, "H15": 0.1, "H16": 0.09, "H17": 0.08, "H18": 0.04, "H19": 0.02, "H20": 0.08}, "mean_basin_volumes_Å3": {"Ag": 22.2, "C": 8.6, "O": 15.8, "N": 5.9, "H": 5.9, "S": 22.7}}, "structure": {"cell": {"a": 8.906, "b": 9.429, "c": 11.041, "alpha": 109.22, "beta": 95.22, "gamma": 117.49}, "sites": [["Ag", "2i", 0.1647, 0.2959, 0.2906], ["C", "2i", 0.0555, 0.4761, 0.6672], ["C", "2i", 0.1333, 0.3812, 0.7108], ["C", "2i", 0.1538, 0.254, 0.5967], ["C", "2i", 0.164, 0.5678, 0.1656], ["C", "2i", 0.2485, 0.4967, 0.0688], ["C", "2i", 0.2848, 0.2048, 0.0038], ["C", "2i", 0.2866, 0.0406, 0.3741], ["C", "2i", 0.3819, 0.1159, 0.0295], ["C", "2i", 0.4096, 0.1177, 0.1681], ["C", "2i", 0.41, 0.2262, 0.4823], ["O", "2i", 0.1502, 0.9575, 0.6917], ["O", "2i", 0.2937, 0.8386, 0.5989], ["O", "2i", 0.4366, 0.1148, 0.7395], ["N", "2i", 0.2934, 0.9696, 0.6765], ["H", "2i", 0.0296, 0.16, 0.5166], ["H", "2i", 0.0458, 0.3023, 0.7566], ["H", "2i", 0.068, 0.6164, 0.4142], ["H", "2i", 0.1466, 0.5716, 0.6341], ["H", "2i", 0.1099, 0.6303, 0.1236], ["H", "2i", 0.1448, 0.1274, -0.0035], ["H", "2i", 0.1484, 0.3846, 0.9776], ["H", "2i", 0.1694, 0.9698, 0.4026], ["H", "2i", 0.1988, 0.1836, 0.6358], ["H", "2i", 0.2607, 0.476, 0.7876], ["H", "2i", 0.2613, 0.6668, 0.2625], ["H", "2i", 0.2943, 0.2168, 0.9095], ["H", "2i", 0.3081, 0.98, 0.9526], ["H", "2i", 0.3361, 0.6009, 0.0418], ["H", "2i", 0.3581, 0.9711, 0.361], ["H", "2i", 0.4519, 0.2182, 0.5749], ["H", "2i", 0.4689, 0.0409, 0.1746], ["H", "2i", 0.4963, 0.2527, 0.2447], ["H", "2i", 0.5129, 0.1792, 0.0147], ["H", "2i", 0.4719, 0.704, 0.5454], ["S", "2i", 0.0138, 0.6072, 0.8068], ["S", "2i", 0.2023, 0.0225, 0.2099], ["S", "2i", 0.3194, 0.3672, 0.523], ["S", "2i", 0.3795, 0.4248, 0.1376]], "relaxed_in": "r²SCAN+rVV10", "starting_structure": "a measured one from the Crystallography Open Database"}, "ground_state": {"method": "r²SCAN+rVV10", "program": "our DFT code", "energy_above_hull_meV_per_atom": 229, "magnetic_order": "none"}, "run_times": {"this_property": ["Our DFT code, r²SCAN+rVV10 single point with Bader charges (78 atoms, 60 k-points): 1.8 min on 16 vCPUs (Intel Xeon)."]}}